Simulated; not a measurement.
{"formula": "Ba7SiO4(BO3)3Br", "space_group": "P6_3mc", "property": "phonon spectrum", "method": {"name": "harmonic phonons by finite displacements in r²SCAN", "program": "Our DFT code for the forces and phonopy 4.13 for the interpolation, with our own scripts for the force constants and sums", "known_error": "In our tests of r²SCAN, 11 of 136 crystals with a measured structure had an imaginary mode, and in 7 crystals whose lowest mode was at 20i to 73i cm⁻¹, VASP's lay within 9 cm⁻¹ of it."}, "notes": ["The force constants are from frozen waves at 4 distinct wavevectors, on a superlattice that is at least 14 Å across.", "The LO–TO splitting is from Born charges and ε∞ found by perturbation theory in our DFT code with r²SCAN.", "The optical frequencies at Γ are without the shift of the longitudinal modes.", "The zone's boundary is listed only where a wave doubles the cell.", "The dispersion's lines are in the reciprocal axes of the conventional cell, and run from Γ up to the wave that doubles the primitive cell. A point with * is interpolated, which is least sure for the lowest branches, and can make a real mode imaginary. At ζ = 0 the longitudinal modes have their shift for that direction. Only the lowest and the highest modes are listed, and … stands for the rest.", "A negative frequency is an imaginary one.", "The remaining notes are on the crystal's structure and ground state.", "The gap in r²SCAN is typically 20 to 30% too narrow, by our tests."], "caution": "Some of these results are doubtful; see the notes after them.", "structure": {"cell": {"a": 11.351, "c": 7.354}, "sites": [["Ba", "2b", "1/3", "2/3", 0], ["Ba", "6c", 0.1486, 0.8514, 0.3024], ["Ba", "6c", 0.4739, 0.5261, 0.6449], ["Si", "2b", "1/3", "2/3", 0.4097], ["B", "6c", 0.1853, 0.8147, 0.8497], ["O", "2b", "1/3", "2/3", 0.6313], ["O", "6c", 0.1653, 0.8347, 0.6716], ["O", "6c", 0.4102, 0.5898, 0.3261], ["O", "12d", 0.0934, 0.396, 0.9424], ["Br", "2a", 0, 0, 0.0201]], "relaxed_in": "r²SCAN", "starting_structure": "a measured one from the Crystallography Open Database"}, "values": {"has_imaginary_modes": true, "most_imaginary_frequency_cm-1": -84, "most_imaginary_at": "Γ", "highest_frequency_cm-1": 1317, "optical_frequencies_at_gamma_cm-1": [-84, -67, 35, 37, 37, 43, 43, 53, 53, 54, 56, 56, 60, 61, 63, 63, 64, 64, 68, 76, 77, 80, 80, 83, 84, 84, 84, 92, 92, 94, 94, 95, 95, 98, 98, 101, 102, 105, 105, 113, 115, 115, 117, 117, 119, 121, 123, 125, 125, 134, 134, 141, 141, 143, 143, 145, 152, 152, 153, 158, 159, 163, 163, 172, 174, 174, 176, 176, 181, 181, 181, 184, 189, 189, 198, 198, 201, 206, 206, 210, 210, 218, 226, 226, 241, 243, 243, 246, 246, 254, 254, 254, 255, 382, 382, 382, 382, 494, 494, 504, 504, 523, 525, 566, 566, 566, 567, 573, 573, 581, 581, 581, 581, 583, 589, 771, 771, 772, 772, 775, 777, 838, 840, 906, 906, 911, 911, 912, 913, 913, 913, 921, 921, 925, 935, 1178, 1180, 1187, 1187, 1222, 1222, 1262, 1262, 1263, 1270, 1270, 1286], "highest_longitudinal_frequency_at_gamma_cm-1": 1317, "frequencies_at_zone_boundary_cm-1": {"A": [-77, -77, 40, 40, 40, 40, 46, 46, 50, 50, 50, 50, 63, 63, 63, 63, 63, 63, 73, 73, 73, 73, 82, 82, 88, 88, 88, 88, 93, 93, 93, 93, 95, 95, 97, 97, 97, 97, 101, 101, 102, 102, 108, 108, 115, 115, 115, 115, 119, 119, 123, 123, 123, 123, 142, 142, 142, 142, 150, 150, 168, 168, 168, 168, 170, 170, 170, 170, 172, 172, 179, 179, 187, 187, 187, 187, 191, 191, 193, 193, 210, 210, 210, 210, 238, 238, 238, 238, 241, 241, 251, 251, 251, 251, 288, 288, 383, 383, 383, 383, 498, 498, 498, 498, 523, 523, 566, 566, 573, 573, 573, 573, 574, 574, 574, 574, 581, 581, 771, 771, 771, 771, 775, 775, 845, 845, 910, 910, 910, 910, 915, 915, 915, 915, 915, 915, 942, 942, 1178, 1178, 1198, 1198, 1198, 1198, 1276, 1276, 1276, 1276, 1303, 1303], "M": [-76, -69, 12, 29, 33, 36, 37, 40, 41, 49, 51, 51, 54, 58, 60, 60, 61, 63, 64, 65, 66, 71, 72, 73, 74, 79, 80, 86, 89, 90, 91, 93, 94, 95, 98, 99, 102, 102, 102, 108, 110, 113, 113, 118, 119, 119, 119, 119, 121, 121, 124, 130, 130, 132, 136, 137, 140, 145, 147, 147, 148, 154, 159, 163, 164, 165, 168, 173, 177, 179, 179, 183, 184, 186, 186, 191, 196, 198, 201, 207, 208, 210, 212, 214, 214, 222, 237, 243, 244, 244, 249, 250, 254, 255, 267, 275, 382, 382, 384, 384, 496, 500, 502, 504, 524, 524, 564, 567, 569, 569, 575, 576, 576, 577, 581, 582, 586, 588, 771, 771, 772, 774, 775, 777, 839, 840, 906, 910, 912, 912, 913, 913, 913, 919, 922, 925, 928, 932, 1180, 1181, 1186, 1219, 1222, 1222, 1260, 1260, 1265, 1271, 1278, 1278], "L": [-69, -69, 39, 39, 44, 44, 49, 49, 50, 50, 54, 54, 55, 55, 64, 64, 68, 68, 72, 72, 73, 73, 80, 80, 82, 82, 89, 89, 89, 89, 94, 94, 94, 94, 97, 97, 98, 98, 104, 104, 108, 108, 110, 110, 113, 113, 114, 114, 122, 122, 126, 126, 132, 132, 141, 141, 141, 141, 148, 148, 158, 158, 160, 160, 167, 167, 169, 169, 175, 175, 176, 176, 188, 188, 188, 188, 196, 196, 199, 199, 212, 212, 213, 213, 233, 233, 235, 235, 246, 246, 251, 251, 252, 252, 281, 281, 383, 383, 385, 385, 498, 498, 499, 499, 521, 521, 567, 567, 571, 571, 572, 572, 575, 575, 576, 576, 580, 580, 771, 771, 772, 772, 774, 774, 845, 845, 910, 910, 911, 911, 914, 914, 915, 915, 917, 917, 942, 942, 1180, 1180, 1198, 1198, 1200, 1200, 1276, 1276, 1280, 1280, 1294, 1294]}, "dispersion_cm-1": {"(ζ, 0, 0)": {"ζ = 0": [-84, -67, 0, 0, 0, 35, 37, 37, 43, 44, 53, 54, 56, 56, 59, 60, 61, 63, 63, 64, "…", 1262, 1263, 1263, 1270, 1270, 1286], "ζ = 1/4*": [-81, -67, 18, 22, 23, 34, 38, 38, 41, 45, 49, 54, 55, 57, 59, 61, "…", 1261, 1265, 1270, 1272, 1283], "ζ = 1/2": [-76, -69, 12, 29, 33, 36, 37, 40, 41, 49, 51, 51, 54, 58, 60, 60, "…", 1260, 1265, 1271, 1278, 1278]}, "(ζ, ζ, 0)": {"ζ = 0": [-84, -67, 0, 0, 0, 35, 37, 37, 43, 44, 53, 54, 56, 56, 59, 60, 61, 63, 63, 64, "…", 1262, 1263, 1263, 1270, 1270, 1286], "ζ = 1/3*": [-72, -72, 18, 18, 28, 39, 39, 44, 47, 47, 50, 56, 56, 58, 58, 59, 59, 62, 63, 63, 67, 71, 71, "…", 1222, 1222, 1260, 1262, 1262, 1276, 1276, 1276], "ζ = 1/2": [-76, -69, 12, 29, 33, 36, 37, 40, 41, 49, 51, 51, 54, 58, 60, 60, "…", 1260, 1265, 1271, 1278, 1278]}, "(0, 0, ζ)": {"ζ = 0": [-84, -67, 0, 0, 0, 35, 37, 37, 43, 43, 53, 53, 54, 56, 56, 61, 61, 63, 63, 64, 64, 74, 76, "…", 1222, 1222, 1262, 1262, 1270, 1270, 1286, 1317], "ζ = 1/4*": [-83, -70, 27, 27, 36, 36, 39, 46, 46, 51, 52, 57, 57, 58, 58, 62, 62, 63, 65, 65, 66, 79, 79, "…", 1213, 1213, 1268, 1268, 1274, 1274, 1291, 1313], "ζ = 1/2": [-77, -77, 40, 40, 40, 40, 46, 46, 50, 50, 50, 50, 63, 63, 63, 63, 63, 63, 73, 73, 73, 73, 82, 82, 88, 88, 88, 88, 93, 93, 93, 93, 95, 95, 97, 97, 97, 97, 101, 101, 102, 102, 108, 108, "…", 942, 942, 1179, 1179, 1198, 1198, 1198, 1198, 1276, 1276, 1276, 1276, 1303, 1303]}}, "density_of_states": {"bin_width_cm-1": 100, "percent_of_modes": [23, 28, 11, 3, 2, 10, 0, 4, 1, 8, 0, 2, 6, 0], "percent_imaginary": 1.3}, "mean_frequency_cm-1": null, "zero_point_energy_meV_per_atom": null, "vibrational_entropy_J_per_K_mol_atoms": null, "isochoric_heat_capacity_J_per_K_mol_atoms": null}, "ground_state": {"method": "r²SCAN", "program": "our DFT code", "energy_above_hull_meV_per_atom": 4, "magnetic_order": "none"}, "notes_on_the_results": {"notes": ["There are imaginary modes at 4 of the 4 wavevectors that were calculated. The lowest calculated mode is 84i cm⁻¹ at Γ. It has 93% of its kinetic energy on O, and moves the atoms mostly perpendicular to c. O moves furthest. So the crystal would distort at 0 K, unless zero-point motion prevents it. Heat can make such a structure stable, which harmonic phonons can't show.", "The sums over the modes don't count as values, since they need every mode to be real. With every imaginary mode, which is 1.3% of all, taken as a real one of the same size, the sums over the zone give a mean frequency of 376 cm⁻¹, a zero-point energy of 69.9 meV per atom, and at 298 K an entropy of 27.1 and a heat capacity of 18.6 J/(K·mol of atoms). The lowest gap in the spectrum runs from 310 to 381 cm⁻¹."]}, "run_times": {"this_property": ["Our DFT code, r²SCAN single point (50 atoms, 16 k-points): 49 s on 4 vCPUs (Intel Xeon).", "Our DFT code, r²SCAN single point, 135 runs: from 11 s (50 atoms, 16 k-points) to 99 s (100 atoms, 8 k-points) on 16 vCPUs, summing to 95 min.", "Our DFT code, r²SCAN DFPT permittivity and Born charges with their ground state (50 atoms, 12 k-points, further k-points of its own for the field's response): 48 s on 16 vCPUs (Intel Xeon).", "phonopy, phonon spectrum and thermal properties from given force constants (50 atoms): 9 s on 4 vCPUs (AMD EPYC).", "phonopy, phonon density of states from given force constants (50 atoms): 4 s on 4 vCPUs (AMD EPYC).", "phonopy, phonon dispersion from given force constants (50 atoms): 2 s on 4 vCPUs (AMD EPYC).", "Together these used 26 vCPU-hours."]}}